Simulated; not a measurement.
{"formula": "Cm(OH)3", "space_group": "P6_3/m", "property": "relaxed structure and formation energy", "method": {"name": "r²SCAN", "program": "dft", "known_error": "On compounds of Pa to Cm in our tests, with or without rVV10, it missed over 50 measured formation enthalpies by 0.07 to 0.08 eV per atom and 147 volumes by 2.2% on average."}, "notes": ["DFT took every step of the relaxation. No distortion of lower symmetry was looked for, except any that an order of spins or orbitals brings, so the crystal may be unstable against one.", "The values with spin–orbit coupling rest on a further run, with no atom moved and the spins started along c. All the others leave it out. With Pa to Cm we haven't tested the coupling's effect on the formation energy against measurement, and it can differ much between functionals and between programs.", "The hull is built from a list of measured and predicted phases of these elements, in the same method. Most of those were relaxed by a learned potential and then loosely by DFT, which in a few left the potential's cell as it was.", "In our tests the cohesive energies of Th to Cm missed by up to 1 eV per atom.", "The density takes Cm's mass number as 247.", "The formation energy leaves out zero-point energy, which matters with so much hydrogen.", "Nearly all the compounds of Cm from which the hull is built are copies of like elements' compounds, so a missing competing phase is likelier than usual.", "Curium has no stable isotope, so this crystal is radioactive.", "Its gap is called direct or indirect in the zone of the magnetic cell, which is twice as large as the crystal's primitive cell and folds its bands.", "The gap in r²SCAN is typically 20 to 30% too narrow, by our tests.", "With spin–orbit coupling a gap in r²SCAN is usually too narrow, so it needn't be nearer the real one than the gap without.", "r²SCAN can choose the wrong magnetic order, or give one to a crystal that really has none."], "values": {"formation_energy_eV_per_atom": -1.995, "energy_above_hull_meV_per_atom": 0, "cohesive_energy_eV_per_atom": 4.75, "band_gap_eV": 3.4, "gap_is_direct": false, "least_direct_gap_eV": 3.57, "density_g_per_cm3": 7.5, "volume_Å3_per_atom": 9.43, "magnetic_order": "antiferromagnetic", "kind_of_order_is_decided_in_this_method": true, "net_moment_μB_per_formula_unit": 0.0, "formation_energy_with_spin_orbit_eV_per_atom": -1.981, "band_gap_with_spin_orbit_eV": 2.81, "dimensions_of_bonding": 3, "is_polar": false, "nearest_neighbours_Å": {"O–H": 0.96, "Cm–O": 2.5}, "neighbours": {"Cm": "9 O (3 at 2.50 and 6 at 2.51 Å) [CmO₉ tricapped trigonal prism]", "O": "1 H at 0.96 Å and 3 Cm (1 at 2.50 and 2 at 2.51 Å)", "H": "1 O at 0.96 Å, facing 2 O at 2.43 Å (O–H···O 114°)"}, "shortest_distances_of_other_pairs_Å": {"Cm–Cm": 3.7}, "lowest_mixture_of_other_formulas": [{"formula": "CmO(OH)", "space_group": "P2_1", "share_of_atoms": 0.571, "formation_energy_eV_per_atom": -2.65, "structure_is_by_analogy": true}, {"formula": "H2O", "space_group": "Cmc2_1", "share_of_atoms": 0.429, "formation_energy_eV_per_atom": -1.045, "structure_is_from": "the Materials Project"}], "energy_above_that_mixture_meV_per_atom": -33}, "structure": {"cell": {"a": 6.418, "c": 3.703}, "sites": [["Cm", "2c", "1/3", "2/3", 0.25], ["O", "6h", 0.3927, 0.082, 0.25], ["H", "6h", 0.2744, 0.1325, 0.25]], "relaxed_in": "r²SCAN", "before_relaxation": {"source": "a guess, made by putting other elements into another crystal's structure, with its cell estimated from like compounds, by learned potentials and a fit to DFT's volumes", "space_group": "P6_3/m", "cell": {"a": 6.441, "c": 3.707}, "sites": [["Cm", "2c", "1/3", "2/3", 0.25], ["O", "6h", 0.3934, 0.0807, 0.25], ["H", "6h", 0.2719, 0.127, 0.25]]}}, "notes_on_the_results": {"notes": ["Through its 9 O, Cm shares faces with 2 Cm, and edges with 6 Cm.", "The formation energy is relative to antiferromagnetic distorted double hcp Cm, O₂ molecules and H₂ molecules.", "Another structure of this formula, one built by analogy in space group P-1, is level with the crystal, and has nearly the same volume.", "The relaxed crystal is itself among the listed phases, one built by analogy with a form of NdO₃H₃."]}, "run_times": {"relaxation_and_ground_state": ["r²SCAN single point, 7 runs (spin-polarised): from 7 s (14 atoms, 54 k-points, light settings) to 21 s (14 atoms, 360 k-points) on 4 vCPUs (AMD EPYC), summing to 72 s.", "r²SCAN single point, 5 runs (spin-polarised): from 10 s (28 atoms, 48 k-points, light settings) to 39 s (28 atoms, 180 k-points) on 16 vCPUs (Intel Xeon), summing to 99 s.", "r²SCAN relaxation (14 atoms, 96 k-points, spin-polarised, 6 steps): 22 s on 16 vCPUs (Intel Xeon).", "r²SCAN single point with band energies, 3 runs (28 atoms, spin-polarised): from 18 s (24 k-points, bands at 13 k-points) to 42 s (180 k-points, bands at 180 k-points) on 16 vCPUs, summing to 92 s.", "r²SCAN+SOC single point with band energies, 2 runs (28 atoms, 24 k-points): 95 s (bands at 13 k-points) and 15 min (with a search for the band edges over many further k-points) on 16 vCPUs (Intel Xeon).", "Together these used 5.5 vCPU-hours."]}}